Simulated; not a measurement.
{"formula": "Sr2CePuN4", "space_group": "P2/m", "property": "effective masses", "method": {"name": "r²SCAN without spin–orbit coupling or phonons, as the bare bands' conductivity masses, averaged over each edge's carriers at 300 K", "program": "The DFT code and BoltzTraP2 26.3.1", "known_error": "We have no test on magnets or on bands as narrow as its electrons', whose masses depend strongly on the functional, and whose real carriers often hop as small polarons."}, "notes": ["A carrier's mass is the harmonic mean over directions.", "The distance to the next band is the least at one k-point, among the states within 0.1 eV of the edge.", "The moments are held in their order, which a real crystal may have lost at 300 K. Another order, even of nearly the same energy, can halve or double a heavy mass.", "Values are capped at 50 mₑ. A heavier mass is only rough, and the interpolation's noise can make it far too light.", "In reality an actinide's 5f bands are much changed by spin–orbit coupling and by correlation, which are left out, so the figures for any edge that is made of them are only a rough guide.", "The remaining notes are on the crystal's structure and ground state.", "A partly filled 5f shell has several states in r²SCAN, and a calculation can end in one that is up to 0.1 eV per atom above the lowest, with another gap and another ranking of the magnetic orders.", "r²SCAN puts the filled 5f levels of plutonium too high and the empty ones too low, so the real gap may be much wider than r²SCAN's.", "r²SCAN can choose the wrong magnetic order, or give one to a crystal that really has none."], "caution": "Some of these results are doubtful; see the notes after them.", "values": {"electron_mass_mₑ": 5.4, "electron_masses_by_direction_mₑ": {"at 2° from a": 3.8, "along b": 5.5, "at 2° from the normal to the ab plane": 8.5}, "electron_density_of_states_mass_mₑ": 5.5, "effective_density_of_conduction_states_at_300_K_per_cm3": 3.2e+20, "distance_to_the_next_conduction_band_of_its_spin_eV": 0.01, "hole_mass_mₑ": 1.5, "hole_masses_by_direction_mₑ": {"along a": 0.88, "along b": 1.2, "normal to the ab plane": "over 50"}, "hole_density_of_states_mass_mₑ": 1.8, "effective_density_of_valence_states_at_300_K_per_cm3": 6.3e+19, "distance_to_the_next_valence_band_of_its_spin_eV": 0.11}, "structure": {"cell": {"a": 6.262, "b": 3.596, "c": 6.35, "beta": 109.59}, "sites": [["Sr", "1a", 0, 0, 0], ["Sr", "1e", 0.5, 0.5, 0], ["Ce", "1f", 0, 0.5, 0.5], ["Pu", "1g", 0.5, 0, 0.5], ["N", "2m", 0.2359, 0, 0.708], ["N", "2n", 0.2739, 0.5, 0.296]], "relaxed_in": "r²SCAN", "starting_structure": "a calculated one from the Alexandria database"}, "ground_state": {"method": "r²SCAN", "program": "dft", "energy_above_hull_meV_per_atom": 8, "magnetic_order": "antiferromagnetic"}, "notes_on_the_results": {"notes": ["Holes: 0.88 mₑ along a, 1.23 along b and 55 normal to the ab plane, with a harmonic mean of 1.52. Their density-of-states mass, with all bands and valleys, is 1.84 mₑ. At the edge's own wavevector, the next band of its spin lies 0.17 eV lower. Among the states within 0.1 eV of the edge, that vertical distance falls to about 0.11 eV.", "The gap of these bands, 0.65 eV, is well under HSE06's, 1.35, so their edges may be other states than the real ones, or have other shapes.", "The conduction band may be cerium's 4f, which r²SCAN misplaces.", "The magnetic cell is twice as large as the crystal's primitive cell. That folds the bands, so the next band can be the same one, brought from another wavevector.", "The remaining notes are on the crystal's structure and ground state.", "The ground state's moments on plutonium are the spins alone, without the orbital moments that spin–orbit coupling brings. The real moments on plutonium, and their order, may be quite different, or they may vanish."]}, "run_times": {"this_property": ["r²SCAN single point with band energies, 6 runs (16 atoms, 144 k-points, spin-polarised): from 42 s (bands at 1 k-point) to 2.1 min (bands at 320 k-points) on 16 vCPUs (Intel Xeon), summing to 8.3 min.", "BoltzTraP2, band interpolation and Boltzmann transport (16 atoms, 18 bands, 437 irreducible k-points): 9 s on 4 vCPUs (AMD EPYC).", "Together these used 2.2 vCPU-hours."]}}